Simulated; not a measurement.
{"formula": "Ca3Rh2Ge4", "space_group": "C2/m", "property": "relaxed structure and formation energy", "method": {"name": "r²SCAN", "program": "dft", "known_error": "On alloys and other crystals with few anions or none in our tests, it missed measured formation enthalpies by 0.05 eV per atom and volumes by 1.5% on average. Its competing phases and elements may have used any of our builds. Put on one zero, their energies agreed within 0.13 meV per atom in nine of ten, but about one magnetic run in fifty ended in another state."}, "notes": ["A learned potential took the relaxation's first steps, and DFT finished it. No distortion of lower symmetry was looked for, except any that an order of spins or orbitals brings, so the crystal may be unstable against one.", "The hull is built from a list of measured and predicted phases of these elements, in the same method. Most of those were relaxed by a learned potential and then loosely by DFT, which in a few left the potential's cell as it was.", "In our tests the cohesive energies of 22 transition metals missed by 0.4 eV per atom on average, and a compound carries its elements' errors in proportion.", "The states at the Fermi level are averaged over about 0.1 eV.", "A label such as Ca1 counts that element's sites, in the structure's order.", "The formation energy is relative to fcc Ca, fcc Rh and diamond Ge.", "Our list of phases has no other structure of this formula, so none was compared."], "structure": {"cell": {"a": 11.011, "b": 4.285, "c": 8.226, "beta": 106.84}, "sites": [["Ca", "2a", 0, 0, 0], ["Ca", "4i", 0.3864, 0, 0.306], ["Rh", "4i", 0.3082, 0, 0.6351], ["Ge", "4i", 0.1039, 0, 0.4071], ["Ge", "4i", 0.2767, 0, 0.9193]], "relaxed_in": "r²SCAN", "before_relaxation": {"source": "a calculated one from the Alexandria database", "space_group": "C2/m", "cell": {"a": 10.985, "b": 4.345, "c": 8.281, "beta": 106.75}, "sites": [["Ca", "2a", 0, 0, 0], ["Ca", "4i", 0.3855, 0, 0.3057], ["Rh", "4i", 0.3099, 0, 0.6358], ["Ge", "4i", 0.1016, 0, 0.4078], ["Ge", "4i", 0.2752, 0, 0.9194]]}}, "values": {"formation_energy_eV_per_atom": -0.762, "energy_above_hull_meV_per_atom": 56, "cohesive_energy_eV_per_atom": 4.39, "band_gap_eV": 0.0, "states_at_fermi_level_per_eV_per_atom": 0.51, "unenhanced_sommerfeld_coefficient_mJ_per_K2_per_mol_of_atoms": 1.2, "density_g_per_cm3": 5.51, "volume_Å3_per_atom": 20.64, "magnetic_order": "none", "dimensions_of_bonding": 3, "is_polar": false, "nearest_neighbours_Å": {"Rh–Ge": 2.42, "Ca–Ge": 3.05}, "neighbours": {"Ca1": "8 Ge (4 at 3.18, 2 at 3.21 and 2 at 3.30 Å), 4 Ca at 3.78 Å and 4 Rh at 3.79 Å", "Ca2": "8 Ge at 3.05 to 3.44 Å, 4 Rh (1 at 3.07, 2 at 3.16 and 1 at 3.26 Å) and 3 Ca (1 at 3.44 and 2 at 3.78 Å)", "Rh": "4 Ge (2 at 2.42, 1 at 2.46 and 1 at 2.48 Å), 4 Ca (1 at 3.07, 2 at 3.16 and 1 at 3.26 Å) and 2 Rh at 3.09 Å", "Ge1": "3 Rh (2 at 2.42 and 1 at 2.48 Å), 1 Ge at 3.10 Å and 6 Ca at 3.14 to 3.44 Å", "Ge2": "1 Rh at 2.46 Å, 2 Ge at 2.67 Å and 6 Ca at 3.05 to 3.30 Å"}, "lowest_mixture_of_other_formulas": [{"formula": "CaRh2Ge2", "space_group": "I4/mmm", "share_of_atoms": 0.556, "formation_energy_eV_per_atom": -0.867, "structure_is_from": "the Materials Project"}, {"formula": "CaGe", "space_group": "Cmcm", "share_of_atoms": 0.444, "formation_energy_eV_per_atom": -0.757, "structure_is_from": "the Materials Project"}], "energy_above_that_mixture_meV_per_atom": 56}, "notes_on_the_results": {"notes": ["No lower state came from starting with parallel or opposed spins."]}, "run_times": {"relaxation_and_ground_state": ["The learned potential PET-MAD, first guess at the structure, which DFT may not use (9 atoms): 13 s on 4 vCPUs (AMD EPYC).", "r²SCAN single point, 5 runs (9 atoms): from 12 s (192 k-points, light settings) to 15 s (240 k-points, light settings) on 4 vCPUs (AMD EPYC), summing to 70 s.", "r²SCAN single point, 8 runs: from 6 s (9 atoms, 192 k-points, spin-polarised, light settings) to 19 s (18 atoms, 96 k-points, spin-polarised, light settings) on 16 vCPUs (AMD EPYC), summing to 98 s.", "r²SCAN relaxation (9 atoms, 240 k-points, 6 steps): 14 s on 16 vCPUs (AMD EPYC).", "r²SCAN single point with band energies (9 atoms, 240 k-points, bands at 369 k-points): 15 s on 16 vCPUs (AMD EPYC).", "Together these used 39 vCPU-minutes."]}}